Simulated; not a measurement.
{"material": "bilayer Sn₂Bi₂Se₅", "family": "van der Waals bilayers", "design": {"layer": "Sn2Bi2Se5"}, "joint": "bilayer Sn₂Bi₂Se₅", "method": "Two layers in vacuum, at 0 K, with their atoms and lattice relaxed in r²SCAN+rVV10 (PAW, 500 eV, and 700 eV for the lattice). They are also pressed up to 1.2 Å closer and relaxed again, and the lower minimum is kept. Stiffnesses are those between the layers' centres of mass, with each plane of atoms free to move as a whole, and that for shear is the mean of two directions. The parted layers keep the joint's lattice. Where a crystal has two unlike gaps that alternate, only one is calculated. Band gaps are found on a k-mesh, where any spin–orbit shift is r²SCAN's, and any shift to HSE06 is interpolated from a mesh that may be coarser. Energies and forces have no spin–orbit coupling or dipole correction. No other stacking, magnetic order or charge-density wave is sought.", "check_against_measurements": {"summary": "Against the shear modes of few-layer graphene, hBN and 18 stacks of chalcogenides, measured by Raman scattering or pump and probe, the mean shear stiffness was 38% off in a change between two of them, and it met the check's bar only without Bi₂Te₃ (Zhao et al., 2014), which had been set aside beforehand. It was too low in every case, and by 26 to 62% in the tellurides, among them MnBi₂Te₄ (Bartram et al., 2022), the only magnet or ternary, and one crystal's softer direction was threefold off (Froehlicher et al., 2017). Against breathing modes the normal stiffness was too low in 17 of 20 crystals, and most of its error is from Bi₂Te₃ and MnBi₂Te₄, whose measurements others contradict. The gap was 0.15 Å wider on average than 26 bulk crystals' (Crystallography Open Database), or 0.08 Å without the four whose outermost atoms are pnictogens. The work of separation missed its bar, and at 0.19 J/m² off in a change did no better than predicting none.", "properties": {"shear stiffness": {"bar": "met", "least_change_taken_as_resolved": "40%"}, "normal stiffness": {"bar": "missed, with an error in a change of 76% on all 20 crystals, against a bar of 28%, and 104% for predicting no change", "least_change_taken_as_resolved": "80%"}, "gap between the layers": {"bar": "missed, with an error in a change of 0.33 Å, against a bar of 0.15, and 0.64 for predicting no change", "least_change_taken_as_resolved": "0.35 Å"}}, "failed": {"work of separation": "an error in a change of 0.19 J/m², against a bar of 0.10 and 0.19 for predicting no change"}}, "start": "The layers began as they lie in a library's structure of the crystal, which a learned potential had relaxed. The library doesn't list that structure as measured. Their gap began at 3.06 Å. Once relaxed, they were pressed 1.2 Å closer and relaxed again, which led to the same energy, within 0.002 J/m².", "spins": "The calculation has no spin polarisation.", "k_mesh": [15, 15], "values": {"normal_stiffness_GPa_per_nm": 32.7, "breathing_mode_per_cm": 12.5, "breathing_mode_share_of_rigid_motion": 0.97, "shear_stiffness_GPa_per_nm": 16.5, "shear_modes_per_cm": [8.9, 8.9], "gap_between_outermost_nuclei_angstrom": 2.764, "nearest_atoms": "Se–Se", "nearest_distance_angstrom": 3.67, "work_of_separation_J_per_m2": 0.307, "rigid_pull_angstrom_and_J_per_m2": [[-0.3615, 0.038], [-0.1815, 0.0083], [-0.0015, 0.0], [0.1785, 0.006], [0.3585, 0.0208], [0.5385, 0.0408], [0.7185, 0.0631], [0.8985, 0.0859], [1.0785, 0.108]], "one_layer_as_it_lies_in_the_joint": {"method": "HSE06 plus r²SCAN's spin–orbit shift", "band_gap_eV": 0.37}, "bilayer": {"method": "HSE06 plus r²SCAN's spin–orbit shift", "band_gap_eV": 0.33}}, "structure_before_relaxing": {"lattice_angstrom": [[4.2474, 0.0, 0.0], [-2.1237, 3.6784, 0.0], [0.0, 0.0, 45.36]], "symbols": ["Bi", "Se", "Se", "Sn", "Se", "Sn", "Se", "Bi", "Se", "Bi", "Se", "Se", "Sn", "Se", "Sn", "Se", "Bi", "Se"], "positions_angstrom": [[0.0, 0.0, 8.772], [2.124, 1.226, 7.25], [0.0, 2.452, 10.72], [2.124, 1.226, 12.432], [0.0, 0.0, 14.2], [0.0, 2.452, 15.967], [2.124, 1.226, 17.679], [0.0, 0.0, 19.627], [0.0, 2.452, 21.149], [0.0, 0.0, 25.733], [2.124, 1.226, 24.211], [0.0, 2.452, 27.681], [2.124, 1.226, 29.393], [0.0, 0.0, 31.16], [0.0, 2.452, 32.928], [2.124, 1.226, 34.64], [0.0, 0.0, 36.588], [0.0, 2.452, 38.11]], "layer": [0, 0, 0, 0, 0, 0, 0, 0, 0, 1, 1, 1, 1, 1, 1, 1, 1, 1]}, "structure": {"lattice_angstrom": [[4.1758, 0.0, 0.0], [-2.0879, 3.6163, 0.0], [0.0, 0.0, 45.36]], "symbols": ["Bi", "Se", "Se", "Sn", "Se", "Sn", "Se", "Bi", "Se", "Bi", "Se", "Se", "Sn", "Se", "Sn", "Se", "Bi", "Se"], "positions_angstrom": [[0.0, 0.0, 8.858], [2.088, 1.205, 7.339], [0.0, 2.411, 10.809], [2.088, 1.205, 12.543], [0.0, 0.0, 14.318], [0.0, 2.411, 16.092], [2.088, 1.205, 17.825], [0.0, 0.0, 19.773], [0.0, 2.411, 21.299], [0.0, 0.0, 25.589], [2.088, 1.205, 24.063], [0.0, 2.411, 27.536], [2.088, 1.205, 29.269], [0.0, 0.0, 31.043], [0.0, 2.411, 32.819], [2.088, 1.205, 34.553], [0.0, 0.0, 36.504], [0.0, 2.411, 38.023]], "layer": [0, 0, 0, 0, 0, 0, 0, 0, 0, 1, 1, 1, 1, 1, 1, 1, 1, 1]}, "run_times": ["r²SCAN+rVV10 relaxation of the lattice in the DFT code, 2 runs (18 atoms): 169 to 566 s each on 16 vCPUs (AMD EPYC, Intel Xeon).", "r²SCAN+rVV10 relaxation, 3 runs (9 to 18 atoms): 17 to 53 s each on 16 vCPUs (AMD EPYC, Intel Xeon).", "r²SCAN+rVV10 single points, 13 runs (18 atoms): 75 to 1,173 s each on 16 vCPUs (AMD EPYC, Intel Xeon).", "r²SCAN+rVV10 band edges, 4 runs (9 to 18 atoms): 8 to 31 s each on 16 vCPUs (AMD EPYC).", "r²SCAN spin–orbit band edges (9 atoms): 102 s on 16 vCPUs (AMD EPYC).", "HSE06 band edges, 2 runs (9 to 18 atoms): 70 to 195 s each on 16 vCPUs (AMD EPYC).", "r²SCAN spin–orbit band edges (18 atoms): 156 s on 60 vCPUs (AMD EPYC)."]}